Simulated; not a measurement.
{"formula": "Ba2Y3S6", "space_group": "C2/m", "property": "orbital make-up of the electronic states", "method": {"name": "r²SCAN+rVV10, with Löwdin's projections of the states", "program": "our DFT code", "known_error": "In our tests on 61 crystals, our DFT code and VASP agreed within 0.05 eV on a centre and 1 point on a share nine times in ten, but another choice of orbitals often changes a share by 10 to 60% of itself, and typically moves a centre by 0.1 eV, or by 0.3 for an early metal's d and 0.7 for a metal's p."}, "notes": ["Our DFT code projects the states on free atoms' orbitals, made orthogonal by Löwdin's method, and our own script averages over energy, so counts and shares are approximate.", "A shell's centre is the mean energy of the middle 80% of its filled states, over all its element's atoms, and its marks are the means around their 10% and 90% points. Its count includes its share of the bonds, so a formally empty shell has one too.", "Energies are from the Fermi level, and states are counted down to −17 eV. A shell may have gaps between its marks, so its centre is a mean and needn't be a level. Weight in a distant band can pull a mark far out, and the centre too.", "Densities of states are of both spins, and are converged to about 5%, except beside narrow peaks and in dips. Those at the Fermi level are averaged over about 0.1 eV, so beside a steep edge they take in its tail.", "The rest of the states lies in shells that aren't named, such as most elements' outer s, or in no orbital, as between the atoms. Most metals' empty p shells aren't projected on, so their neighbours' counts and shares take in part of that weight.", "The empty d shell of Ba is projected on for the shares, and not for the counts.", "The d shells of Ba and Y are wide enough to take in part of the neighbours' states, so their weight in the filled states and at the Fermi level can be too high.", "These states are calculated without spin–orbit coupling, which would split Ba 5p."], "structure": {"cell": {"a": 6.944, "b": 12.008, "c": 7.588, "beta": 107.63}, "sites": [["Ba", "4g", 0, 0.1674, 0], ["Y", "2c", 0, 0, 0.5], ["Y", "4h", 0, 0.3352, 0.5], ["S", "4i", 0.2624, 0, 0.2889], ["S", "8j", 0.2354, 0.1671, 0.7087]], "relaxed_in": "r²SCAN+rVV10", "starting_structure": "a calculated one from the Alexandria database"}, "values": {"filled_shells": {"Ba 5p": {"electrons_per_atom": 6.0, "centre_eV": -14.5, "lower_mark_eV": -15.3, "upper_mark_eV": -13.2}, "Y 4d": {"electrons_per_atom": 1.9, "centre_eV": null, "lower_mark_eV": null, "upper_mark_eV": -1.7}, "S 3p": {"electrons_per_atom": 5.0, "centre_eV": -4.31, "lower_mark_eV": -5.4, "upper_mark_eV": -3.4}}, "states_at_the_fermi_level_per_eV_per_atom": 0.25, "mean_states_per_eV_per_atom_in_ranges_from_the_fermi_level": {"−1.5 to 0 eV": 0.061, "−0.3 to 0 eV": 0.2, "0 to 0.3 eV": 0.33, "0 to 1.5 eV": 0.47}, "shares_at_the_fermi_level_percent": {"Y 4d": 55, "Ba 5d": 30, "S 3p": 8, "the rest": 6}, "states_at_the_fermi_level_per_eV_per_atom_of_its_element": {"Ba 5d": 0.42, "Y 4d": 0.51, "S 3p": 0.035}}, "ground_state": {"method": "r²SCAN+rVV10", "program": "our DFT code", "energy_above_hull_meV_per_atom": 39, "magnetic_order": "none"}, "notes_on_the_results": {"notes": ["Part of Y 4d lies far down, among the s bands, which pull its lower mark down to −13.5 eV, and can pull its centre too, which comes out at −5.25 eV, so neither is given as a value.", "Within 1.5 eV of the Fermi level the density of states, per eV and atom and averaged over about 0.1 eV, is highest (0.77) at +1.35 eV. Unaveraged, it is under 0.002, as in a gap or a very light band, from about −2.88 to −0.63 eV."]}, "run_times": {"this_property": ["Our DFT code, r²SCAN+rVV10 single point with density of states, 2 runs (11 atoms, 180 k-points, 1,296-point k-mesh for the density of states): 42 to 48 s each on 16 vCPUs (AMD EPYC).", "Of these, the runs added for the analysis of the shells (methods run: r²SCAN+rVV10) used 13 vCPU-minutes.", "Of these, the runs added for the analysis of the Fermi level (methods run: r²SCAN+rVV10) used 11 vCPU-minutes.", "A calculation may also rest on runs that weren't added for it."]}}